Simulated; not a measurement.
{"fragment": "CF3C(O)O", "formula": "C2O2F3", "face": "Rh(111)", "about": "Part of a network of reactions for the thermal atomic layer deposition of Rh on itself. The slab was cut from the crystal at rev-vdW-DF2's lattice (a = 3.811 Å), and is 6.6 Å thick, with its lowest 50% of atoms held. In rev-vdW-DF2's tests of this slab with Cl, CO and an adatom, a finer k-mesh than the energies' moved an energy of adsorption by up to 0.01 eV (0.6%), a wider cell (where the site was the same) by 0.04 eV (2.1%), and more held layers by 0.06 eV (3.0%), where the percentages are of those energies' mean size. The clean slab has no moment in rev-vdW-DF2, but r²SCAN+rVV10 has a magnetic state that is 3 meV an atom lower, which isn't used.", "method": "Plane-wave PAW DFT. rev-vdW-DF2 made the structures and vibrations, from starts that learned potentials proposed, and r²SCAN+rVV10, optB88-vdW and RPBE are single points on those structures. optB88-vdW is close kin to rev-vdW-DF2, so their agreement shows little, and RPBE has no dispersion, so it binds large fragments too weakly. A star marks what is adsorbed. Each fragment is alone in its cell on a clean face, where a film that grows is crowded and rough. Energies are electronic, with no zero-point energy unless they say so. The slab is Rh64, with its lowest 32 atoms held, in a cell of 1.01 nm² by 25 Å, with a dipole correction. Its k-mesh is 2×2 shifted for structures and 3×3 shifted for energies, which are extrapolated from a Gaussian smearing of 0.2 eV. Each energy had a search for lower electronic states. rev-vdW-DF2's also tested for a magnet, and the other methods have spin only where it found one. Free molecules and solids were relaxed in rev-vdW-DF2 too, in cells and meshes of their own, and each method has one cutoff for them and the slab. Atoms count as bonded within 1.22 times the sum of their covalent radii plus 0.1 Å, and hollows of different stacking aren't told apart. Wavenumbers are with the slab held still, so by the reduced mass the stretch of a bond to one of its atoms is too low, by up to about half where that atom is much the lighter.", "search": "The learned potential PET-MAD relaxed 112 starts, which were made by docking it at random sites. It then tried 96 changes to the lowest. Another learned potential relaxed 144 more starts. DFT relaxed 3 of the proposed structures.", "known_errors": ["Against 9 binding energies of H, O and small molecules on Ru, Rh and Ir, derived from measurements, the mean absolute error was 0.33 eV (29% of the mean size) in rev-vdW-DF2, 0.49 (43%) in r²SCAN+rVV10, 0.33 (29%) in optB88-vdW and 0.29 (25%) in RPBE. In rev-vdW-DF2, all of them were too strong. RPBE's error is mostly that of NH₃ and two alkanes, which it binds too weakly or not at all. In rev-vdW-DF2, 7 differences between them of over 0.2 eV (0.61 on average) were 25% off, and 100% had the right sign. So rev-vdW-DF2 missed our pass mark (0.2 eV and 25%, with differences under 50% off and 85% right in sign). Trends between faces are barely tested. No measured case had a halogen, a precursor or a large ligand, or was on Mo or a compound.", "A random 75 early fragments were searched again, about three times as hard and from another seed. In rev-vdW-DF2 that found a state over 0.1 eV lower (3% of a mean formation energy) in 6 of them, by at most 0.8 eV. The larger ones among them had had about 50 to 65 starts on PET-MAD, where later ones have 112."], "first_starts_that_became_something_else_on_PET-MAD": {"CFC(O)O* + 2 F*": 1}, "formation_energy_eV": {"reaction": "2 H2O(g) + 2 CH4(g) + 3 HF(g) → CF3C(O)O* + 7.5 H2(g)", "rev-vdW-DF2": 3.74, "r²SCAN+rVV10": 3.84, "optB88-vdW": 3.51, "RPBE": 5.17, "range": "1.66 eV, 41% of their mean size (0.33 eV without RPBE)", "signs": "agree"}, "in_rev-vdW-DF2": {"bonded": "O to 1 Rh (×2)", "bonds_to_the_slab_Å": {"O1–Rh(s)": [2.1], "O3–Rh(s)": [2.1]}, "own_bonds_Å": {"O1–C2": 1.26, "C2–O3": 1.26, "C2–C4": 1.55, "C4–F5": 1.34, "C4–F6": 1.35, "C4–F7": 1.34}, "bader_charge_e": -0.58, "bader_charges_e": {"O1": -1.08, "C2": 1.63, "O3": -1.08, "C4": 1.8, "F5": -0.62, "F6": -0.61, "F7": -0.62}, "work_function_eV": {"clean": 5.43, "with_it": 5.8}, "d_band_centre_of_the_bonded_atoms_when_clean_eV": -1.77, "largest_move_of_a_slab_atom_Å": 0.07, "wavenumbers_cm-1": "13 22 53 100 114 136 161 271 320 469 472 500 595 706 733 830 1091 1151 1158 1360 1537", "poses_and_their_eV_above_it_on_the_structures_mesh": [["O to 1 Rh (×2)", 0.0], ["O to 3 Rh", 0.78]], "structure_Å": "O1 0.00 0.00 2.15; C2 -0.59 0.98 2.69; O3 -1.14 1.97 2.15; C4 -0.69 0.94 4.24; F5 -0.59 2.17 4.77; F6 -1.90 0.42 4.58; F7 0.26 0.16 4.78; Rh(s) 0.12 -0.19 0.07; Rh(s) -1.23 2.16 0.07"}, "run_times": ["a search for a fragment's poses with the learned potential PET-MAD (71 atoms): 497 s on 16 vCPUs (AMD EPYC).", "relaxations with a learned potential, and not DFT (71 atoms): 20 s on one shared H100.", "rev-vdW-DF2 relaxation of a slab, 4 runs (64 to 71 atoms): 27 to 209 s each on 16 vCPUs (AMD EPYC, Intel Xeon).", "rev-vdW-DF2 single point on a slab, with a search for lower electronic states, 3 runs (64 to 71 atoms): 18 to 375 s each on 16 vCPUs (AMD EPYC).", "r²SCAN+rVV10 single point on a slab, with a search for lower electronic states, 2 runs (64 to 71 atoms): 101 to 221 s each on 16 vCPUs (AMD EPYC, Intel Xeon).", "optB88-vdW single point on a slab, with a search for lower electronic states, 2 runs (64 to 71 atoms): 40 to 147 s each on 16 vCPUs (AMD EPYC, Intel Xeon).", "RPBE single point on a slab, with a search for lower electronic states, 2 runs (64 to 71 atoms): 29 to 43 s each on 16 vCPUs (AMD EPYC).", "rev-vdW-DF2 force constants of an adsorbate by finite differences in the DFT code, 2 runs (71 atoms): 367 to 602 s each on 16 vCPUs (Intel Xeon)."]}